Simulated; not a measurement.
{"formula": "Sr3In2N4", "space_group": "C2/c", "property": "effective masses", "method": {"name": "r²SCAN without spin–orbit coupling or phonons, as the bare bands' conductivity masses, averaged over each edge's carriers at 300 K", "program": "The DFT code and BoltzTraP2 26.3.1", "known_error": "In our tests against HSE06 with spin–orbit coupling, r²SCAN's mean masses were 8% off for the electrons of 12 semiconductors and 13% off for the holes of nine, which were mostly too light."}, "notes": ["A carrier's mass is the harmonic mean over directions.", "The distance to the next band is the least at one k-point, among the states within 0.1 eV of the edge.", "The remaining notes are on the crystal's structure and ground state.", "The gap in r²SCAN is typically 20 to 30% too narrow, by our tests."], "caution": "The crystal's structure or ground state is in some doubt; see the notes after the results.", "values": {"electron_mass_mₑ": 0.2, "electron_masses_by_direction_mₑ": {"at 12° from c": 0.18, "along b": 0.21, "at 12° from the normal to the bc plane": 0.23}, "electron_density_of_states_mass_mₑ": 0.2, "effective_density_of_conduction_states_at_300_K_per_cm3": 2.2e+18, "conduction_bottom_at": "Γ", "distance_to_the_next_conduction_band_eV": 1.44, "hole_mass_mₑ": 0.95, "hole_masses_by_direction_mₑ": {"at 26° from c": 0.51, "along [101]": 1.3, "along b": 2.4}, "hole_density_of_states_mass_mₑ": 1.1, "effective_density_of_valence_states_at_300_K_per_cm3": 2.9e+19, "valence_top_at": "Γ", "distance_to_the_next_valence_band_eV": 0.13}, "structure": {"cell": {"a": 11.507, "b": 9.126, "c": 6.096, "beta": 90.76}, "sites": [["Sr", "4e", 0, 0.1042, 0.25], ["Sr", "8f", 0.1141, 0.3634, 0.5511], ["In", "8f", 0.2037, 0.1189, 0.8994], ["N", "8f", 0.1134, 0.3277, 0.0128], ["N", "8f", 0.1555, 0.0862, 0.5574]], "relaxed_in": "r²SCAN", "starting_structure": "a calculated one from the Alexandria database"}, "ground_state": {"method": "r²SCAN", "program": "dft", "energy_above_hull_meV_per_atom": 110, "magnetic_order": "none"}, "notes_on_the_results": {"notes": ["The remaining notes are on the crystal's structure and ground state.", "Learned potentials relaxed some other structures of this formula and put them higher, and DFT didn't calculate them, so one may still be lower."]}, "run_times": {"this_property": ["r²SCAN single point with band energies, 6 runs (18 atoms, 30 k-points): from 6 s (bands at 55 k-points) to 33 s (bands at 320 k-points) on 16 vCPUs, summing to 1.8 min.", "BoltzTraP2, band interpolation and Boltzmann transport (18 atoms, 4 bands, 711 irreducible k-points): 21 s on 4 vCPUs (Intel Xeon).", "Together these used 30 vCPU-minutes."]}}